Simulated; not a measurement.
{"formula": "AlTaO4", "space_group": "Pbcn", "property": "vacancy", "of": {"defect": "Al vacancy", "charge": 0}, "method": {"name": "r²SCAN supercell, relaxed in a fixed cell", "program": "dft", "known_error": "In 25 pure metals the vacancy's energy was 0.3 eV from the measured one on average and up to 1.1 eV off, and five vacancies other than O's in compounds with a gap were 0.2 to 1.1 eV too low; no alloy or metallic compound was checked, and of magnetic compounds only two oxides, whose O vacancies were 0.3 and 0.9 eV too high."}, "notes": ["It is in a supercell of 120 atoms that repeats every 10.1 Å.", "In the compound the chemical potential of Al is at most its element's, and wherever it is lower, the vacancy costs less by as much.", "Only the neutral defect was calculated, though in a crystal with a gap a charged one may cost less.", "The values leave out spin–orbit coupling.", "The remaining notes are on the crystal's structure and ground state.", "In a wide-gap oxide of Ti, V, Nb, Ta, Mo or W, the gap in r²SCAN is typically 0 to 15% below the measured edge of absorption, by our tests."], "caution": "Some of these results are doubtful; see the notes after them.", "structure": {"cell": {"a": 4.473, "b": 11.286, "c": 4.759}, "sites": [["Al", "4c", 0, 0.0651, 0.25], ["Ta", "4c", 0, 0.3319, 0.25], ["O", "8d", 0.2261, 0.1873, 0.081], ["O", "8d", 0.2329, 0.0573, 0.5771]], "relaxed_in": "r²SCAN", "starting_structure": "a measured one from the Crystallography Open Database"}, "values": {"formation_energy_with_its_atom_put_in_its_element_eV": 12.16, "the_same_with_no_atom_moved_eV": 14.21, "element_as": "fcc Al (space group Fm-3m)", "change_of_net_moment_muB": 1.0}, "ground_state": {"method": "r²SCAN", "program": "dft", "energy_above_hull_meV_per_atom": 0, "magnetic_order": "none"}, "notes_on_the_results": {"notes": ["Relaxing moves the nearest atoms: 6 O by between 0.28 Å inwards and 0.24 Å outwards. That counts only the distance from the site, and the whole move is up to 0.68 Å. The distances that shorten by 0.4 Å or more, to under 3.6 Å, are 1 O–O from 2.63 to 1.32 Å, 2 O–Ta from 3.62 to 3.13 Å, 1 Al–O from 3.41 to 2.93 Å, 1 O–O from 3.74 to 3.20 Å and 1 O–O from 4.01 to 3.41 Å.", "The crystal's gap in r²SCAN is 3.90 eV, and the vacancy leaves 1.0 empty states in it, about 0.9 eV above the valence band.", "Many real oxides, nitrides and halides trap a hole on one or two anions beside a cation's vacancy, and a functional without exact exchange tends to spread it. So such a vacancy's empty levels may lie much deeper in the gap, and nothing here shows that it is a shallow acceptor.", "A learned potential (PET-OMat) gave DFT its first guess. It also pushed the atoms around this vacancy to look for other minima, and the lowest that it reached in that way led DFT to the form that counts. Such a search can miss a still lower one. Four further starting structures for DFT had a new bond between two of the vacancy's anions. Those gave no clearly lower form. Also relaxed: the same site from a starting structure with bonded anions, 0.51 eV higher (its largest move is O's 1.43 Å and its shortest new contact is O–O at 1.33 Å); the same site from its first guess, 0.92 eV higher (its largest move is O's 0.20 Å); the same site from a starting structure with bonded anions, 1.02 eV higher (its largest move is O's 0.68 Å and its shortest new contact is O–O at 1.33 Å); the same site from a starting structure with bonded anions, 1.37 eV higher."]}, "run_times": {"this_property": ["The learned potential PET-OMat, relaxations of a supercell with a vacancy (119 atoms, 1 defect position): 65 s on 16 vCPUs (AMD EPYC).", "r²SCAN relaxation in a fixed cell, 13 runs (8 k-points): from 57 s (119 atoms, 5 steps) to 7.0 min (119 atoms, spin-polarised, 16 steps) on 16 vCPUs (AMD EPYC), summing to 32 min.", "r²SCAN single point, 14 runs (119 atoms, spin-polarised): from 54 s (8 k-points) to 2.7 min (18 k-points) on 16 vCPUs (AMD EPYC), summing to 20 min.", "r²SCAN single point, 2 runs (24 atoms): 16 s (40 k-points) and 22 s (90 k-points) on 4 vCPUs (AMD EPYC).", "Together these used 14 vCPU-hours.", "Its runs, timed or not, include those on the perfect crystal, but not any shared ones behind its element's energy."]}}